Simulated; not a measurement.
{"formula": "Hg(IO3)2", "space_group": "P2_1", "property": "effective masses", "method": {"name": "r²SCAN+rVV10 without spin–orbit coupling or phonons, as the bare bands' conductivity masses, averaged over each edge's carriers at 300 K", "program": "The DFT code and BoltzTraP2 26.3.1", "known_error": "In our tests against HSE06 with spin–orbit coupling, r²SCAN's mean masses were 8% off for the electrons of 12 semiconductors and 13% off for the holes of nine, which were mostly too light."}, "notes": ["A carrier's mass is the harmonic mean over directions.", "The distance to the next band is the least at one k-point, among the states within 0.1 eV of the edge.", "Spin–orbit coupling on its heavy atoms can change the masses markedly.", "Coordinates of k are in the reciprocal axes of the conventional cell.", "The remaining notes are on the crystal's structure and ground state.", "The gap in r²SCAN+rVV10 is typically 20 to 30% too narrow, by our tests."], "values": {"electron_mass_mₑ": 2.0, "electron_masses_by_direction_mₑ": {"along b": 1.2, "at 3° from the normal to the ab plane": 2.0, "at 3° from a": 6.1}, "electron_density_of_states_mass_mₑ": 2.8, "effective_density_of_conduction_states_at_300_K_per_cm3": 1.2e+20, "conduction_bottom_at": "zone-boundary point k = (0.5, 0, −0.5)", "distance_to_the_next_conduction_band_eV": 0.34, "hole_mass_mₑ": 2.3, "hole_masses_by_direction_mₑ": {"along b": 1.4, "at 3° from a": 2.2, "at 3° from the normal to the ab plane": 8.5}, "hole_density_of_states_mass_mₑ": 2.4, "effective_density_of_valence_states_at_300_K_per_cm3": 9.4e+19, "valence_top_at": "zone-boundary point k = (0.5, 0, −0.5)", "distance_to_the_next_valence_band_eV": 0.12}, "structure": {"cell": {"a": 5.707, "b": 5.616, "c": 8.915, "beta": 102.88}, "sites": [["Hg", "2a", 0.0792, 0, 0.1724], ["I", "2a", 0.2741, 0.4816, 0.5724], ["I", "2a", 0.4355, 0.5209, 0.1526], ["O", "2a", 0.0355, 0.6902, 0.5812], ["O", "2a", 0.1688, 0.3369, 0.0686], ["O", "2a", 0.2294, 0.3216, 0.7449], ["O", "2a", 0.3109, 0.6704, 0.3022], ["O", "2a", 0.3375, 0.7552, 0.0113], ["O", "2a", 0.4714, 0.1718, 0.3402]], "relaxed_in": "r²SCAN+rVV10", "starting_structure": "a measured one from the Crystallography Open Database"}, "ground_state": {"method": "r²SCAN+rVV10", "program": "dft", "energy_above_hull_meV_per_atom": 0, "magnetic_order": "none"}, "run_times": {"this_property": ["r²SCAN+rVV10 single point with band energies, 5 runs (18 atoms, 36 k-points): from 14 s (bands at 63 k-points) to 76 s (bands at 320 k-points) on 16 vCPUs (AMD EPYC), summing to 3.3 min.", "BoltzTraP2, band interpolation and Boltzmann transport (18 atoms, 6 bands, 575 irreducible k-points): 7 s on 4 vCPUs (Intel Xeon).", "Together these used 54 vCPU-minutes."]}}